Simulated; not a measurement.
{"formula": "Lu5Ge3", "space_group": "P6_3/mcm", "property": "relaxed structure and ground state", "method": {"name": "MS2", "program": "VASP 6.6.1", "in_general": "The crystal is relaxed with density functional theory in VASP, a plane-wave PAW code, using MS2, a meta-GGA functional, with spin. DFT starts from a learned potential's guess (PET-MAD or PET-OMat) where that lies near the starting structure, and from the starting structure too where the guess goes far. A few collinear magnetic orders are tried wherever a moment survives, and the relaxation keeps the starting symmetry unless such an order lowers it. All this is at 0 K, for perfectly ordered crystals, without zero-point energy, spin–orbit coupling, a Hubbard U or long-range dispersion forces. VASP gives the energies, forces and stresses, and our own optimiser moves the atoms and the cell, with the stress corrected for the finite cutoff. In our tests, runs on one structure settled in states up to 0.17 eV per atom apart, and volumes were up to 8% too small."}, "values": {"volume_Å3_per_atom": 22.24, "density_g_per_cm3": 10.2, "formation_energy_eV_per_atom": -0.815, "band_gap_eV": 0.0, "magnetic_order": "none"}, "structure": {"cell": {"a": 8.198, "c": 6.114}, "sites": [["Lu", "4d", "1/3", "2/3", 0], ["Lu", "6g", 0.2403, 0, 0.25], ["Ge", "6g", 0.6051, 0, 0.25]], "relaxed_in": "MS2", "starting_structure": "a calculated one from the Materials Project", "before_relaxation": {"space_group": "P6_3/mcm", "cell": {"a": 8.233, "c": 6.204}, "sites": [["Lu", "4d", "1/3", "2/3", 0], ["Lu", "6g", 0.2412, 0, 0.25], ["Ge", "6g", 0.6064, 0, 0.25]]}}, "notes_on_the_results": {"notes": ["Relaxed Lu₅Ge₃: space group P6_3/mcm, 16 atoms in the primitive cell, 22.24 Å³ per atom, 10.20 g/cm³", "Neighbours: Lu1 has 6 Ge at 2.95 Å and 8 Lu (2 at 3.06 and 6 at 3.53 Å). Lu2 has 5 Ge (2 at 2.83, 1 at 2.99 and 2 at 3.31 Å) and 10 Lu (2 at 3.41, 4 at 3.53 and 4 at 3.64 Å). Ge has 9 Lu at 2.83 to 3.31 Å. The shortest Ge–Ge distance is 3.51 Å.", "Formation energy: −0.815 eV per atom, from hcp Lu (space group P6_3/mmc) and Ge (space group Fd-3m).", "Magnetism: no moments. No lower state came from starting with parallel spins.", "Band gap (MS2): none, so it is a metal. The density of states at the Fermi level, averaged over about 0.1 eV, is 0.46 per eV per atom."]}, "run_times": {"this_calculation": ["VASP, MS2 single point, 2 runs (16 atoms, light settings): 14 min (96 k-points) and 15 min (3×3×3 k-mesh, spin-polarised) on 4 vCPUs (AMD EPYC).", "VASP, MS2 single point, 2 runs (16 atoms): 7.6 min (175 k-points) and 8.1 min (96 k-points, spin-polarised, light settings) on 16 vCPUs (Intel Xeon).", "The learned potential PET-OMat, finite-difference Hessian to precondition DFT's relaxation (16 atoms): 10 s on 4 vCPUs (Intel Xeon).", "VASP, MS2 relaxation (16 atoms, 80 k-points, 4 steps): 18 min on 16 vCPUs (Intel Xeon).", "VASP, MS2 single point with band energies (16 atoms, 175 k-points, bands at 64 k-points): 25 min on 16 vCPUs (AMD EPYC).", "Together these used 18 vCPU-hours."]}}